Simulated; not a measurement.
{"formula": "Ba3GeO5", "space_group": "R3m", "property": "second-order optical susceptibility", "method": {"name": "r²SCAN perturbation theory to third order, for the electrons at low frequency with the ions held", "program": "The DFT code, with our own scripts for the figures over directions", "known_error": "In our tests on 17 crystals with gaps over 1.5 eV in r²SCAN, a main entry was typically 15% from the one measured with infrared light and at worst 3 times it, in NaNO₂, and small entries were far rougher."}, "notes": ["The response has local fields but no excitons, and keeps r²SCAN's own gap, which is about 3.2 eV on its k-mesh, though a mesh can miss the band edges.", "d is half of χ⁽²⁾, in Voigt's notation with x along a and z along c. Symmetry, and Kleinman's at low frequency, gives the entries that aren't listed, and all change sign in the inverted crystal.", "A powder's d is Kurtz and Perry's root mean square over orientations, which ignores phase matching. The largest d is a size, without its sign.", "Miller's ratio is the powder's d over the cube of the mean linear susceptibility.", "The remaining notes are on the crystal's structure and ground state.", "The gap in r²SCAN is typically 20 to 30% too narrow, by our tests."], "caution": "Some of these results are doubtful; see the notes after them.", "values": {"powder_d_pm_per_V": 1.55, "largest_d_with_pump_and_harmonic_polarised_alike_pm_per_V": 2.28, "light_polarised_for_that_d": "at θ = 72° from z and φ = −30° from x", "d_pm_per_V": {"d22": -1.76, "d33": 1.46, "d31": -0.96}, "refractive_indices_for_light_polarised": {"across c": 1.841, "along c": 1.828}, "miller_ratio_pm_per_V": 0.116}, "measured": ["Measured on Ba3GeO5 (tetragonal): refractive index 1.9 (at 589 nm, least principal value).", "Measured on Ba3GeO5 (tetragonal): refractive index 1.91 (at 589 nm, greatest principal value)."], "structure": {"cell": {"a": 7.97, "c": 28.651}, "sites": [["Ba", "9b", 0.1569, 0.8431, 0], ["Ba", "9b", 0.1709, 0.8291, 0.7739], ["Ba", "9b", 0.1718, 0.8282, 0.5516], ["Ge", "3a", 0, 0, 0.226], ["Ge", "3a", 0, 0, 0.443], ["Ge", "3a", 0, 0, 0.6618], ["O", "3a", 0, 0, 0.0584], ["O", "3a", 0, 0, 0.288], ["O", "3a", 0, 0, 0.5042], ["O", "3a", 0, 0, 0.6004], ["O", "3a", 0, 0, 0.8185], ["O", "3a", 0, 0, 0.9421], ["O", "9b", 0.1208, 0.8792, 0.6819], ["O", "9b", 0.2122, 0.7878, 0.0898], ["O", "9b", 0.2125, 0.7875, 0.872]], "relaxed_in": "r²SCAN", "starting_structure": "a calculated one from the Materials Project"}, "ground_state": {"method": "r²SCAN", "program": "dft", "energy_above_hull_meV_per_atom": 60, "magnetic_order": "none"}, "notes_on_the_results": {"notes": ["A vibration at Γ is imaginary, at 47i cm⁻¹, so in r²SCAN the crystal would distort, unless zero-point motion or heat holds it. The values are for the structure as it stands.", "The remaining notes are on the crystal's structure and ground state.", "The crystal lies 60 meV per atom above another structure of this formula, one from the Materials Project in space group P4/ncc."]}, "run_times": {"this_property": ["r²SCAN DFPT Raman tensors and χ⁽²⁾ with their ground state (27 atoms, 2×2×2 k-mesh, 4×4×4 k-mesh for the density and further k-points of its own for the field's response): 4.4 min on 16 vCPUs (Intel Xeon)."]}}